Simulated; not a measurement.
{"subject": "GaN with Si on 1.39% of the Ga sites (6.1×10²⁰ cm⁻³)", "series": ["Dopants on 1.39% of the Ga sites of GaN (6.1×10²⁰ cm⁻³)", "Si on Ga in GaN"], "host": {"name": "GaN", "space_group": "P6_3mc", "conventional_vectors_ang": {"a": [1.592, 2.757, 0.0], "b": [1.592, -2.757, 0.0], "c": [0.0, 0.0, -5.184]}, "about": "Its lattice was relaxed beforehand in our DFT code, with r²SCAN.", "conduction_edge_at": "Γ", "valence_edge_at": "Γ"}, "cell": {"about": "One neutral dopant in a periodic cell with the undoped lattice, so the dopants form an ordered array, all of them substitutional, with no pairs, clusters or compensating defects. It doesn't show whether so much can be dissolved, or how much of it would be active in a real sample. In particular, one neutral dopant can't form a negative DX centre by taking another's electron.", "formula": "Ga71N72Si", "nearest_dopants_apart_ang": 11.0, "vectors_ang": [[0.0, 11.029, 0.0], [-9.552, 5.515, 0.0], [0.0, 0.0, 15.553]]}, "structure": {"method": "r²SCAN in VASP 6.6.1 (our patched build), on a k-mesh of 3×3×3, through Γ, with our own optimiser. PBEsol first relaxed 6 starts with no symmetry in a cell of 72 atoms: the dopant on its site, with its neighbours moved out or in, with a bond broken in either of two ways, and shaken. r²SCAN then relaxed the lowest few there, each with the symmetry that it nearly had, and the best once more with no symmetry and a bond stretched. The lowest, and up to three others that might be lower at this concentration, were then relaxed in this cell. A form with less symmetry is taken only if it's lower by about 0.03 eV. In r²SCAN, a dopant whose valence differs from the replaced atom's began with a moment, and unless one is given lost it, or was lower without it. A hybrid's own relaxation, which wasn't run, might trap a carrier that this leaves free.", "site": "Ga site, beside 4 N", "point_group": "3m", "keeps_the_site's_symmetry": true, "dopant's_move_ang": 0.0, "bonds_ang": ["N 1.778", "N 1.778", "N 1.778", "N 1.783"], "the_replaced_atom's_bonds_ang": ["N 1.946", "N 1.946", "N 1.946", "N 1.954"], "atoms_near_the_dopant_ang": ["Si 0.000 0.000 0.000", "N 0.000 1.679 -0.587", "N -1.454 -0.839 -0.587", "N 1.454 -0.839 -0.587", "N 0.000 0.000 1.783", "Ga 0.000 1.843 2.573", "Ga -1.596 -0.921 2.573", "Ga 1.596 -0.922 2.573", "Ga 0.000 1.817 -2.597", "Ga -1.574 -0.909 -2.597", "Ga 1.574 -0.909 -2.597", "Ga -1.602 2.738 0.008", "Ga 3.172 0.018 0.008", "Ga 1.602 2.738 0.008", "Ga -1.570 -2.757 0.008", "Ga -3.172 0.019 0.008", "Ga 1.570 -2.757 0.008", "N 0.000 0.000 -3.250", "N -1.592 2.753 1.950", "N 3.181 0.002 1.950", "N 1.592 2.753 1.950", "N -1.588 -2.756 1.950", "N -3.181 0.003 1.950", "N 1.588 -2.756 1.950", "N 3.190 1.842 -0.643", "N 0.000 -3.683 -0.643", "N -3.190 1.842 -0.643"]}, "lattice_strain": {"method": "r²SCAN in VASP 6.6.1 (our patched build): the doped cell's stress, less the undoped cell's and corrected for the plane waves' cutoff and the forces left on its atoms, over the host's stiffness. This is the strain that would free the cell, to first order, averaged over the dopant's orientations. It includes the free carriers' own effect. The bands below are at the undoped lattice, and the gap's further change is the undoped host's under this strain, in r²SCAN.", "known_error": "Against measured lattices, for 17 dopants in Si, Ge, diamond, GaAs, GaSb and two oxides, the median error in the strain over the dopants' density was 0.25 Å³, or 9%, with every sign right, which passed our check. In those oxides, Nb's in SrTiO₃ was 1% too large, and Sn's in In₂O₃ 37% too small. It has no layered host.", "mean_linear_strain_percent": 0.001, "by_axis_percent": {"across c": -0.026, "along c": 0.056}, "linear_strain_over_the_dopants'_density_ang3": 0.02, "gap's_further_change_eV": -0.003}, "bands": {"method": "Each method is a self-consistent run in VASP 6.6.1 (our patched build) on the structure above, with a Gaussian smearing of 0.08 eV and no spin–orbit coupling. Our own script unfolds its orbitals by projecting them on the host's Bloch states. A doped cell's band edge is where most of the weight of the host's edge state has gone, so the dopant's own states may lie in the gap beyond it. Where the dopant splits degenerate states, an edge or valley is the mean of those that fold onto one k-point of the cell. Changes are from the same cell with no dopant, and an edge's own shift is against the mean potential at the cores of the host's atoms beyond the dopant's neighbours. A share on an atom is that of the weight within all the atoms' spheres. Carriers count as free where over half of their orbital (or 35%, if that gives a whole number of them) lies on the host's few states nearest the edge, or nearly all on its nearest dozen, and the edge itself holds some. Two filled orbitals that share one such state evenly count as one. The plane waves reach 430 eV, with the PAW files Ga_d_GW, N_GW and Si_GW. The undoped host's Fermi surface for that many carriers comes from fine k-meshes of its primitive cell, in the same method, at 0 K, and gives the rigid bands' values. The unfolded band's shift and slope at one pair of k-points then give the values with the dopant, and those with the same carriers in a uniform background in its place. Those points lie away from the array's Bragg planes, on HSE06's surface for the nearest of 0.5, 1, 2 or 3 carriers in the cell. An ordered array also slows an orbital just by mixing in the host's states that it folds nearby, as a random alloy wouldn't. So the slope is divided by that which the same mixture of up to 14 of the nearest would have in the rigid bands. The Fermi level and the edges keep the array's repulsion between those states, except among nearly level ones, whose mean is taken. The optical mass is ne²/ε₀ωp², with ωp unscreened, so a measured plasma edge lies lower by about √ε∞. It has no enhancement by phonons. None of these functionals has the carriers' dynamical screening, which narrows a real doped crystal's gap, and only the hybrid has part of their exchange. The absorption edge is the lowest vertical transition that the carriers don't block, whether or not it's allowed, with no excitons or band tails. The band that holds no carriers is taken to shift as its edge does. The array folds host states near the conduction edge onto each other, and the dopant's self-consistent potential mixes them. The scattering potential is the root-mean-square matrix element between those that first become nearly level, about 0.65 eV from the edge and 0.40 Å⁻¹ apart, times the cell's volume. Where a second band is nearly level at the same wavevector, the mean includes the element with it too, which may be zero by symmetry. In the Born approximation the rate of scattering between them goes as its square. It isn't a mobility, and says nothing of scattering between other states. It's left out where the dopant mixes them strongly with further levels.", "known_error": "The masses missed our check against measured plasma energies: for 10 pairs of host and dopant, HSE06's median error was 32%, and the meta-GGAs' 19 to 34%. In HSE06, Mo in In₂O₃ got no mass, and counts as a miss. P in Ge was within 1%, Sn in In₂O₃ about 10% too light, C in GaAs 45% too heavy, and Nb in SrTiO₃ 65% too light. Two labs' masses for Al in ZnO themselves differ by a factor of 1.8. The rise of the absorption edge, or of the Fermi level over the valence edge, missed our check: for 10 donors in oxides and GaN, HSE06's was always above the measured one, by a median of 0.24 eV, or 82%, and the meta-GGAs' by 0.23 to 0.29 eV. It had the right order in 39 of the 41 pairs of one lab's samples that differ by over 0.05 eV. The gap's narrowing by carriers missed our check: for Si in β-Ga₂O₃ and Zn in GaAs, HSE06 gave only about 12% of that inferred from measurements, and the meta-GGAs about 5%. In our tests on F in ZnO and Al in Si, a cutoff of 620 eV with finer grids moved the meta-GGAs' change of gap, Fermi level and mass by at most 1%. For Al in 54 atoms of Si, a finer k-mesh moved HSE06's by 3%, 1% and under 1%. The array's shape matters. For 147 dopants in two shapes of cell, scaled to one concentration, r²SCAN's change of gap differed by a median of 0.012 eV (28% of it), and for one in ten by over 0.04 eV, or more than its own size. Between two shapes of cell, for 120 donors and acceptors in r²SCAN, the dopant's effect on the Fermi level differed by a median of 0.006 eV (2% of its depth), and for one in ten by over 0.04 eV (9%). Its effect on the mass differed by under 4% of the mass for nine in ten.", "r²SCAN, a meta-GGA": {"k_mesh": "3×3×3, through Γ", "spin": "It was run without spin.", "outcome": "Each dopant gives 1 free electron to the host's conduction band, or 6.1×10²⁰ cm⁻³.", "undoped_gap_eV": 2.326, "gap_change_eV": -0.001, "conduction_edge": {"shift_eV": -0.036, "weight_kept_percent": 100, "on_the_dopant_percent": 0.4}, "valence_edge": {"shift_eV": -0.036, "weight_kept_percent": 98, "on_the_dopant_percent": 0.1, "split_between": [{"shift_eV": -0.359, "weight_percent": 8}, {"shift_eV": -0.005, "weight_percent": 89}]}, "free_electrons": {"with_the_dopant": {"fermi_level_above_the_conduction_edge_eV": 0.962, "fermi_level_above_the_valence_edge_eV": 3.287, "absorption_edge's_rise_eV": 1.079, "optical_mass_in_electron_masses": 0.371, "unscreened_plasma_energy_eV": 1.51}, "undoped_in_a_uniform_background": {"gap_change_eV": -0.012, "fermi_level_above_the_conduction_edge_eV": 0.97, "absorption_edge's_rise_eV": 1.076, "optical_mass_in_electron_masses": 0.369, "unscreened_plasma_energy_eV": 1.51}, "undoped_with_rigid_bands": {"fermi_level_above_the_conduction_edge_eV": 0.968, "absorption_edge's_rise_eV": 1.086, "optical_mass_in_electron_masses": 0.37, "optical_mass_by_axis": {"across c": 0.385, "along c": 0.343}, "unscreened_plasma_energy_eV": 1.51, "states_at_the_fermi_level_per_eV_cm3": 1.3e+21}, "rigid_bands'_change_with_spin_orbit_coupling": {"fermi_level's_depth_eV": 0.0, "optical_mass_percent": 0}}, "band_at_the_fermi_surface": {"slope_over_the_undoped_band's": 1.0, "with_only_the_seven_nearest_put_down_to_the_array": 1.0, "with_the_array's_own_slowing": 1.0, "weight_kept_percent": 99, "on_the_dopant_percent": 0.4, "on_the_replaced_atom_when_undoped_percent": 0.5}, "scattering_potential_for_electrons_eV_ang3": 53.0}, "TASK, a meta-GGA made for band gaps": {"k_mesh": "3×3×3, through Γ", "spin": "It was run without spin.", "outcome": "Each dopant gives 1 free electron to the host's conduction band, or 6.1×10²⁰ cm⁻³.", "undoped_gap_eV": 2.982, "gap_change_eV": -0.011, "conduction_edge": {"shift_eV": -0.047, "weight_kept_percent": 100, "on_the_dopant_percent": 0.4}, "valence_edge": {"shift_eV": -0.036, "weight_kept_percent": 98, "on_the_dopant_percent": 0.1, "split_between": [{"shift_eV": -0.371, "weight_percent": 9}, {"shift_eV": -0.003, "weight_percent": 89}]}, "free_electrons": {"with_the_dopant": {"fermi_level_above_the_conduction_edge_eV": 0.939, "fermi_level_above_the_valence_edge_eV": 3.91, "absorption_edge's_rise_eV": 1.048, "optical_mass_in_electron_masses": 0.363, "unscreened_plasma_energy_eV": 1.52}, "undoped_in_a_uniform_background": {"gap_change_eV": -0.024, "fermi_level_above_the_conduction_edge_eV": 0.947, "absorption_edge's_rise_eV": 1.043, "optical_mass_in_electron_masses": 0.361, "unscreened_plasma_energy_eV": 1.53}, "undoped_with_rigid_bands": {"fermi_level_above_the_conduction_edge_eV": 0.943, "absorption_edge's_rise_eV": 1.064, "optical_mass_in_electron_masses": 0.362, "optical_mass_by_axis": {"across c": 0.379, "along c": 0.333}, "unscreened_plasma_energy_eV": 1.52, "states_at_the_fermi_level_per_eV_cm3": 1.3e+21}}, "band_at_the_fermi_surface": {"slope_over_the_undoped_band's": 1.0, "with_only_the_seven_nearest_put_down_to_the_array": 1.0, "with_the_array's_own_slowing": 1.0, "weight_kept_percent": 99, "on_the_dopant_percent": 0.3, "on_the_replaced_atom_when_undoped_percent": 0.5}, "scattering_potential_for_electrons_eV_ang3": 58.0}, "LAK, a meta-GGA made for gaps and bonding": {"k_mesh": "3×3×3, through Γ", "spin": "It was run without spin.", "outcome": "Each dopant gives 1 free electron to the host's conduction band, or 6.1×10²⁰ cm⁻³.", "undoped_gap_eV": 2.699, "gap_change_eV": -0.004, "conduction_edge": {"shift_eV": -0.038, "weight_kept_percent": 99, "on_the_dopant_percent": 0.4}, "valence_edge": {"shift_eV": -0.034, "weight_kept_percent": 98, "on_the_dopant_percent": 0.1, "split_between": [{"shift_eV": -0.356, "weight_percent": 9}, {"shift_eV": -0.002, "weight_percent": 89}]}, "free_electrons": {"with_the_dopant": {"fermi_level_above_the_conduction_edge_eV": 0.924, "fermi_level_above_the_valence_edge_eV": 3.619, "absorption_edge's_rise_eV": 1.037, "optical_mass_in_electron_masses": 0.374, "unscreened_plasma_energy_eV": 1.5}, "undoped_in_a_uniform_background": {"gap_change_eV": -0.01, "fermi_level_above_the_conduction_edge_eV": 0.931, "absorption_edge's_rise_eV": 1.037, "optical_mass_in_electron_masses": 0.372, "unscreened_plasma_energy_eV": 1.5}, "undoped_with_rigid_bands": {"fermi_level_above_the_conduction_edge_eV": 0.929, "absorption_edge's_rise_eV": 1.046, "optical_mass_in_electron_masses": 0.373, "optical_mass_by_axis": {"across c": 0.387, "along c": 0.346}, "unscreened_plasma_energy_eV": 1.5, "states_at_the_fermi_level_per_eV_cm3": 1.3e+21}}, "band_at_the_fermi_surface": {"slope_over_the_undoped_band's": 1.0, "with_only_the_seven_nearest_put_down_to_the_array": 1.0, "with_the_array's_own_slowing": 1.0, "weight_kept_percent": 99, "on_the_dopant_percent": 0.4, "on_the_replaced_atom_when_undoped_percent": 0.5}, "scattering_potential_for_electrons_eV_ang3": 59.0}, "no_result": {"HSE06": "It wasn't run in this cell."}, "agreement": "The methods agree on the number of free carriers. At the undoped lattice the gap changes by no more than 0.01 eV in r²SCAN and LAK, and narrows in TASK. Against the rigid bands', the optical mass changes by no more than 8% in r²SCAN, TASK and LAK."}, "run_times": ["PBEsol relaxation of a doped cell in VASP, 6 runs (72 atoms): 149 to 482 s each on 8 vCPUs (AMD EPYC, Intel Xeon).", "r²SCAN relaxation of a doped cell in VASP, 4 runs (72 to 144 atoms): 1,583 to 5,221 s each on 32 vCPUs (AMD EPYC).", "r²SCAN bands of the doped cell in VASP (144 atoms): 1,995 s on 32 vCPUs (AMD EPYC).", "r²SCAN bands of the undoped cell in VASP (144 atoms): 2,691 s on 32 vCPUs (AMD EPYC).", "r²SCAN bands of the undoped cell with carriers in a uniform background in VASP (144 atoms): 1,596 s on 32 vCPUs (Intel Xeon).", "TASK bands of the doped cell in VASP (144 atoms): 1,611 s on 32 vCPUs (Intel Xeon).", "TASK bands of the undoped cell in VASP (144 atoms): 1,520 s on 32 vCPUs (AMD EPYC).", "TASK bands of the undoped cell with carriers in a uniform background in VASP (144 atoms): 2,901 s on 32 vCPUs (AMD EPYC).", "LAK bands of the doped cell in VASP (144 atoms): 2,187 s on 32 vCPUs (Intel Xeon).", "LAK bands of the undoped cell in VASP (144 atoms): 2,446 s on 32 vCPUs (AMD EPYC).", "LAK bands of the undoped cell with carriers in a uniform background in VASP (144 atoms): 2,243 s on 32 vCPUs (AMD EPYC).", "r²SCAN stress of the doped cell in VASP (144 atoms): 3,490 s on 32 vCPUs (AMD EPYC).", "r²SCAN stress of the undoped cell in VASP (144 atoms): 1,853 s on 32 vCPUs (AMD EPYC)."]}